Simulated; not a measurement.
{"title": "SiH₂Cl₂(g) → SiHCl₂* + H*, at the two atoms of one dimer (bare Ge and bare Si) on Ge(001)-2×1", "sort": "dissociative adsorption", "process": "epitaxy on Ge from the vapour, or its doping, pretreatment or contamination", "equation": "SiH₂Cl₂(g) → SiHCl₂* + H*", "surface": "Ge(001)-2×1: rows of dimers, eight to a cell. It is clean. The site is the two atoms of one dimer (Ge and Si), which are bare. In the equation, * marks a group on the surface.", "molecules": ["dichlorosilane"], "series": [{"series": "dissociative adsorption, as the site's atoms change (reaction: SiH₂Cl₂(g) → SiHCl₂* + H*; crystal: Ge; face: (001)-2×1; cover of the other sites: none; site: the two atoms of one dimer)", "what_changes": "the site's atoms", "here": "at the two atoms of one dimer (bare Ge and bare Si)"}, {"series": "dissociative adsorption, as the reaction changes (crystal: Ge; face: (001)-2×1; cover of the other sites: none; at the two atoms of one dimer (bare Ge and bare Si))", "what_changes": "the reaction", "here": "SiH₂Cl₂(g) → SiHCl₂* + H*"}], "method": {"slab": "The slab has 7 atomic layers, and was built at the bulk's r²SCAN+rVV10 lattice constants. Its lowest two layers are held, as is the underside's ending of H. The top's reconstruction and cover were chosen, and weren't tested against others. For this record DFT relaxed all but the 64 held atoms of the slab's 144 (Ge₁₁₁SiH₃₂), in a periodic cell of 16.00 by 16.00 Å at 90° (2.56 nm²) that is 27.5 Å high.", "dft": "Plane-wave PAW DFT in our DFT code, with a cutoff of 510 eV (around which the plane waves fade out), the single k-point (0.25, 0.25), Gaussian smearing of 0.02 eV and a dipole correction. Each gas is one molecule in a box, at the same cutoff. Structures were converged on r²SCAN+rVV10's own forces, to 0.03 eV/Å unless a doubt says otherwise, by our optimiser, in which a learned potential only chooses the next point. Each energy is then a single point with a search for lower electronic states, magnetic ones included. The values in HSE06-D3(BJ), rev-vdW-DF2 and RPBE are such single points on r²SCAN+rVV10's structures, and not those methods' own minima or saddles. RPBE has no dispersion term, so can put a state that dispersion binds, as it does a large adsorbed molecule, far too high.", "search": "Paths were searched with the potential PET-MAD (PET-MAD-S 1.6, learned from r²SCAN without spin), with D3(BJ) added. From 2 choices of reacting atoms it relaxed 201 poses with the bonds half made, tried to climb from 26 of them to saddles, and drove the bonds from 52 other starts, and found 6 paths, repeats included. The choices were of these sorts: SiHCl₂ goes to the Ge atom and H to the Si atom; SiHCl₂ goes to the Si atom and H to the Ge atom. Some of those tries were on this slab with its other bare atoms of group IV capped by H, since the potential can let them catch the fragments. A saddle from there was only a first guess on the bare slab. 3 of the lowest paths were then tried in DFT. The record gives one that runs downhill from the gas if there is one, and otherwise the lowest, preferring those without side reactions. Each saddle has a negative curvature in DFT, and was followed down on both sides. A lower path, or another reaction altogether, may exist. Any barrier between the gas and the path's start wasn't searched for in DFT.", "zero_point_terms": "They are harmonic, from the vibrations of 11 atoms at and around the reacting bonds, with all the others held. Each is for r²SCAN+rVV10's own states, and needn't suit a method whose value is between others.", "warnings": "The optimiser's points go through the program's interface for dynamics, which can warn of a trajectory's energy whenever the search jumps to an unrelated structure. A real change of electronic state at a given structure shows against its single point, and is then listed as a doubt."}, "known_errors": ["This sort of step missed our check against measurements. Against 3 measured activation energies of hydrides' and HCl's sticking on Si(001) and Ge(001), with zero-point terms added and the lowest of our mechanisms for each, r²SCAN+rVV10 was off by 0.33 eV on average (98% of their mean size), and too low in each. On the same structures the error was 0.26 eV (77%) in HSE06-D3(BJ), 0.21 eV (62%) in rev-vdW-DF2, 0.19 eV (57%) in RPBE. An apparent activation energy of sticking is only a rough measure of the saddle's energy from the gas.", "In 94 random steps of this kind, a second search with two to four times the tries found a path more than 0.1 eV lower, or one with no barrier, in 6, where barriers averaged 1.0 eV. Six slower ones hadn't ended, and neither search can find a mechanism that wasn't among its routes.", "On our structures, mostly of non-metals, VASP's single points repeated 133 of r²SCAN+rVV10's barriers to 0.008 eV on average (1% of their mean size), and 159 reaction energies to 0.012 eV (1%). A finer k-mesh moved such values by under 0.01 eV on average (under 1%), and by 0.17 eV at most.", "Energies are electronic ones, extrapolated to no smearing, with no zero-point, thermal or entropy terms and no spin–orbit coupling. They hold for this slab and coverage, and the slab's size wasn't varied for this case."], "reacting_bonds": {"site_and_mechanism": "SiHCl₂ goes to the Ge atom and H to the Si atom", "bonds_to_form": ["Si145–Ge11", "H148–Si12"], "bonds_to_break": ["Si145–H148"]}, "outcome": "One saddle was found on the path.", "values": [{"quantity": "barrier", "definition": "The energy of the saddle less that of the adsorbed complex. The path itself starts 0.19 eV above the latter, and no barrier between those two was calculated.", "eV": {"r²SCAN+rVV10": 0.47, "HSE06-D3(BJ)": 0.57, "rev-vdW-DF2": 0.5, "RPBE": 0.26}, "agreement": "The slab's 3 methods with dispersion span 0.10 eV, or 21% of r²SCAN+rVV10's value.", "zero_point_term_to_add_eV": {"r²SCAN+rVV10": -0.03}}, {"quantity": "saddle's energy from the gas", "definition": "The energy of the saddle less that of the reactants apart. It's negative where the saddle lies below the gas's level.", "eV": {"r²SCAN+rVV10": -0.06, "HSE06-D3(BJ)": -0.15, "rev-vdW-DF2": 0.07, "RPBE": 0.67}, "agreement": "The slab's 3 methods with dispersion disagree on the sign, and span 0.22 eV. RPBE, without dispersion, has the opposite sign to r²SCAN+rVV10.", "zero_point_term_to_add_eV": {"r²SCAN+rVV10": -0.02}}, {"quantity": "reverse barrier", "definition": "The energy of the saddle less that of the path's end.", "eV": {"r²SCAN+rVV10": 2.01, "HSE06-D3(BJ)": 2.06, "rev-vdW-DF2": 1.79, "RPBE": 1.74}, "agreement": "The slab's 3 methods with dispersion span 0.27 eV, or 13% of r²SCAN+rVV10's value.", "zero_point_term_to_add_eV": {"r²SCAN+rVV10": -0.03}}, {"quantity": "largest rise", "definition": "Each method's own largest rise from one state to a later one, between the reactants and the products, among the states that it calculated. In r²SCAN+rVV10 it's from the adsorbed complex to the saddle.", "eV": {"r²SCAN+rVV10": 0.47, "HSE06-D3(BJ)": 0.57, "rev-vdW-DF2": 0.5, "RPBE": 0.67}, "agreement": "The slab's 3 methods with dispersion span 0.10 eV, or 21% of r²SCAN+rVV10's value.", "zero_point_term_to_add_eV": {"r²SCAN+rVV10": -0.03}}, {"quantity": "adsorption energy", "definition": "The energy of the adsorbed complex less that of the reactants apart. It's negative where the gas binds, before it reacts. Only places near the reacting sites were searched.", "eV": {"r²SCAN+rVV10": -0.53, "HSE06-D3(BJ)": -0.71, "rev-vdW-DF2": -0.43, "RPBE": 0.4}, "agreement": "The slab's 3 methods with dispersion agree on the sign, and span 0.28 eV, or 53% of r²SCAN+rVV10's value. RPBE, without dispersion, has the opposite sign to r²SCAN+rVV10.", "zero_point_term_to_add_eV": {"r²SCAN+rVV10": 0.01}}, {"quantity": "reaction energy", "definition": "The energy of the path's end less that of the reactants apart. It's negative where the step releases energy. The product is the minimum in which this path ends, and may not be the lowest.", "eV": {"r²SCAN+rVV10": -2.07, "HSE06-D3(BJ)": -2.2, "rev-vdW-DF2": -1.72, "RPBE": -1.07}, "agreement": "The slab's 3 methods with dispersion agree on the sign, and span 0.48 eV, or 23% of r²SCAN+rVV10's value. RPBE, without dispersion, has the same sign as r²SCAN+rVV10.", "zero_point_term_to_add_eV": {"r²SCAN+rVV10": 0.01}}], "rate_constants": {"about": "log₁₀ of rates in s⁻¹ over one saddle at one site, by harmonic transition-state theory. Each takes its method's energies, and r²SCAN+rVV10's quantum vibrations of the atoms that the zero-point terms cover, with those under 50 cm⁻¹ raised to that. The spread is that of the methods with dispersion. It isn't the whole error, since tunnelling, other paths, anharmonic motion and the other atoms' entropy are left out. None is given where a barrier is too low for the theory, or from a molecule that the method binds by under 3kT. They haven't been checked against measurements, and aren't rates of growth or etching.", "tables": [{"of": "From the gas over the saddle. It's for a free site and an ideal gas at 1 Torr, and holds while adsorbed molecules mostly desorb again. None is given where they would mostly fill the site.", "rates": [{"celsius": 300, "log10_per_second": {"r²SCAN+rVV10": 1.5, "HSE06-D3(BJ)": 2.2, "rev-vdW-DF2": 0.3, "RPBE": -4.9}, "spread_in_decades": 1.9}, {"celsius": 400, "log10_per_second": {"r²SCAN+rVV10": 1.5, "HSE06-D3(BJ)": 2.2, "rev-vdW-DF2": 0.5, "RPBE": -3.9}, "spread_in_decades": 1.7}, {"celsius": 500, "log10_per_second": {"r²SCAN+rVV10": 1.5, "HSE06-D3(BJ)": 2.1, "rev-vdW-DF2": 0.7, "RPBE": -3.2}, "spread_in_decades": 1.4}]}, {"of": "From the adsorbed complex over the saddle. The molecule can desorb instead, so this doesn't rank gases by how readily they react.", "rates": [{"celsius": 300, "log10_per_second": {"r²SCAN+rVV10": 8.4, "HSE06-D3(BJ)": 7.6, "rev-vdW-DF2": 8.2, "RPBE": null}, "spread_in_decades": 0.8}, {"celsius": 400, "log10_per_second": {"r²SCAN+rVV10": 9.0, "HSE06-D3(BJ)": 8.3, "rev-vdW-DF2": 8.8, "RPBE": null}, "spread_in_decades": 0.7}, {"celsius": 500, "log10_per_second": {"r²SCAN+rVV10": 9.5, "HSE06-D3(BJ)": 8.8, "rev-vdW-DF2": 9.3, "RPBE": null}, "spread_in_decades": 0.7}]}, {"of": "Backwards from the path's end over the saddle.", "rates": [{"celsius": 300, "log10_per_second": {"r²SCAN+rVV10": -4.1, "HSE06-D3(BJ)": -4.5, "rev-vdW-DF2": -2.2, "RPBE": -1.8}, "spread_in_decades": 2.3}, {"celsius": 400, "log10_per_second": {"r²SCAN+rVV10": -1.5, "HSE06-D3(BJ)": -1.9, "rev-vdW-DF2": 0.1, "RPBE": 0.5}, "spread_in_decades": 2.0}, {"celsius": 500, "log10_per_second": {"r²SCAN+rVV10": 0.4, "HSE06-D3(BJ)": 0.1, "rev-vdW-DF2": 1.8, "RPBE": 2.2}, "spread_in_decades": 1.7}]}]}, "states": {"about": "All of these are r²SCAN+rVV10's, unless a key names another method. An atom's number is its place in the cell, and a bonded neighbour is any atom within about 1.3 times the sum of the covalent radii, which at a saddle can be a mere contact. Energies count from the surface before the step, with any arriving gas far away. An imaginary wavenumber is from DFT's curvature along a direction that the optimiser's model gave, so its size is a lower limit. Stiff vibrations are the harmonic ones above 1300 cm⁻¹, of the atoms around the reacting bonds alone. Bader's charges are left out where their basins were doubtful, and on a slab with covalent bonds between like atoms, where their signs can mislead. Löwdin's are on another scale, and are too positive by the electrons that their orbitals miss, as their mean shows. A slab's gap and edges are those of the whole thin slab at its k-points, surface states and underside included, so they aren't the material's own. Those points omit Γ, so they can overstate even the slab's gap, and serve only to compare states. Where a molecule has no bound empty level, its LUMO is a state of its box. The dipole is the whole cell's, and is positive where its positive end is on top.", "in_order": [{"state": "the surface before the step", "is": "a minimum", "bonded_neighbours_Å": {"Ge11": "Si12 2.46, Ge23 2.53, Ge27 2.53", "Si12": "Ge28 2.38, Ge24 2.38, Ge11 2.46"}, "loewdin_charges_e": {"Ge11": -0.12, "Si12": 0.27, "mean of all atoms": 0.03}, "gap_eV": {"r²SCAN+rVV10": 0.7, "HSE06-D3(BJ)": 1.05}, "band_edges_from_the_vacuum_eV": {"r²SCAN+rVV10": {"highest_filled": -5.14, "lowest_empty": -4.44}, "HSE06-D3(BJ)": {"highest_filled": -5.23, "lowest_empty": -4.18}}, "dipole_e_Å": -0.11}, {"state": "the arriving gas", "is": "a molecule of SiH₂Cl₂", "lengths_Å": {"Si145–H148": 1.47}, "stiff_vibrations_per_cm": [2268, 2280], "bonded_neighbours_Å": {"Si145": "H148 1.47, H149 1.47, Cl146 2.04, Cl147 2.04", "H148": "Si145 1.47"}, "loewdin_charges_e": {"Si145": 0.97, "H148": -0.08, "mean of all atoms": 0.07}, "homo_lumo_gap_eV": {"r²SCAN+rVV10": 7.38, "HSE06-D3(BJ)": 8.03}}, {"state": "the adsorbed complex", "is": "a minimum off the path, the lowest that was found with the gas whole, which may lie at another site", "energy_eV": -0.53, "lengths_Å": {"Si145–H148": 1.47, "Cl147–Ge5": 2.73, "Si145–Ge8": 3.15}, "stiff_vibrations_per_cm": [2254, 2304], "bonded_neighbours_Å": {"Ge5": "Ge21 2.47, Ge17 2.47, Ge6 2.55, Cl147 2.73", "Ge8": "Ge7 2.51, Ge20 2.53, Ge24 2.53", "Si145": "H148 1.47, H149 1.47, Cl146 2.04, Cl147 2.12", "Cl147": "Si145 2.12, Ge5 2.73", "H148": "Si145 1.47"}, "loewdin_charges_e": {"Ge5": 0.2, "Ge8": -0.13, "Si145": 0.88, "Cl147": -0.16, "H148": -0.05, "mean of all atoms": 0.03}, "gap_eV": {"r²SCAN+rVV10": 0.69, "HSE06-D3(BJ)": 1.04}, "dipole_e_Å": 0.0, "other_bonds_since_the_reactants": "Ge5–Cl147 formed"}, {"state": "the path's start", "is": "a minimum", "energy_eV": -0.34, "lengths_Å": {"Si145–Ge11": 3.89, "H148–Si12": 1.96, "Si145–H148": 1.52}}, {"state": "the saddle", "is": "a saddle", "energy_eV": -0.06, "lengths_Å": {"Si145–Ge11": 2.96, "H148–Si12": 1.67, "Si145–H148": 1.63}, "angles_deg": {"H148–Si145–Ge11": 79, "Si145–H148–Si12": 123}, "imaginary_wavenumber_per_cm": 148, "stiff_vibrations_per_cm": [1618, 2220], "bonded_neighbours_Å": {"Ge11": "Si12 2.48, Si145 2.96, Ge23 2.50, Ge27 2.50", "Si12": "H148 1.67, Ge24 2.41, Ge28 2.41, Ge11 2.48, Si145 2.91", "Si145": "H149 1.48, H148 1.63, Cl147 2.04, Cl146 2.04, Si12 2.91, Ge11 2.96", "H148": "Si145 1.63, Si12 1.67"}, "loewdin_charges_e": {"Ge11": -0.17, "Si12": 0.25, "Si145": 0.94, "H148": -0.07, "mean of all atoms": 0.03}, "gap_eV": {"r²SCAN+rVV10": 0.76, "HSE06-D3(BJ)": 1.12}, "dipole_e_Å": -0.02}, {"state": "the path's end", "is": "a minimum", "energy_eV": -2.07, "lengths_Å": {"Si145–Ge11": 2.38, "H148–Si12": 1.49, "Si145–H148": 4.16}, "stiff_vibrations_per_cm": [2150, 2232], "bonded_neighbours_Å": {"Ge11": "Si145 2.38, Si12 2.45, Ge23 2.46, Ge27 2.46", "Si12": "H148 1.49, Ge28 2.42, Ge24 2.42, Ge11 2.45", "Si145": "H149 1.48, Cl146 2.06, Cl147 2.06, Ge11 2.38", "H148": "Si12 1.49"}, "loewdin_charges_e": {"Ge11": -0.07, "Si12": 0.22, "Si145": 0.82, "H148": -0.05, "mean of all atoms": 0.03}, "gap_eV": {"r²SCAN+rVV10": 0.75, "HSE06-D3(BJ)": 1.11}, "dipole_e_Å": -0.12}]}, "structures": {"about": "Positions in Å of the reacting groups and the atoms that hold them, with the vacuum along +z. The slab is periodic in its plane, so two bonded atoms may be printed a cell apart. The minima and saddles are r²SCAN+rVV10's.", "the path's start": "Ge11 8.66 8.00 15.72; Si12 11.03 8.00 14.92; Ge23 8.10 6.13 14.12; Ge24 11.90 5.91 14.13; Ge27 8.10 9.87 14.12; Ge28 11.89 10.09 14.13; Si145 11.64 8.00 18.22; Cl146 10.63 9.68 18.71; Cl147 10.61 6.32 18.71; H148 11.83 8.00 16.71; H149 12.96 7.99 18.86", "the saddle": "Ge11 8.68 8.00 15.60; Si12 11.08 8.00 14.96; Ge23 8.11 6.08 14.10; Ge24 11.89 5.89 14.12; Ge27 8.11 9.92 14.10; Ge28 11.89 10.12 14.12; Si145 10.62 8.00 17.83; Cl146 9.74 9.78 18.31; Cl147 9.74 6.23 18.31; H148 11.62 8.01 16.54; H149 11.81 8.01 18.70", "the path's end": "Ge11 8.84 8.00 15.27; Si12 11.29 8.00 15.26; Ge23 8.11 6.02 14.02; Ge24 11.87 5.94 14.13; Ge27 8.11 9.98 14.01; Ge28 11.87 10.06 14.13; Si145 7.63 8.01 17.32; Cl146 6.43 9.69 17.39; Cl147 6.38 6.36 17.37; H148 11.73 8.00 16.69; H149 8.41 7.98 18.57"}, "run_times": ["relaxations with the learned potential PET-MAD and D3(BJ) (144 atoms): 72 s on 8 vCPUs (AMD EPYC).", "r²SCAN+rVV10 relaxation in our DFT code, with the learned potential PET-MAD choosing the steps, 6 runs (144 to 149 atoms): 93 to 401 s each on 16 vCPUs (AMD EPYC, Intel Xeon).", "r²SCAN+rVV10 single point in our DFT code, with a search for lower electronic states, 9 runs (144 to 149 atoms): 233 to 752 s each on 16 vCPUs (AMD EPYC, Intel Xeon).", "search for the step's paths with the learned potential PET-MAD and D3(BJ), 2 runs (149 to 163 atoms): 6,993 to 7,816 s each on 16 vCPUs (AMD EPYC, Intel Xeon).", "r²SCAN+rVV10 relaxation of a molecule in our DFT code, with the learned potential PET-MAD choosing the steps (5 atoms): 17 s on 8 vCPUs (AMD EPYC).", "r²SCAN+rVV10 single point of a molecule in our DFT code, with a search for lower electronic states (5 atoms): 21 s on 8 vCPUs (AMD EPYC).", "r²SCAN+rVV10 search for saddles and their ends in our DFT code, with the learned potential PET-MAD choosing the steps (149 atoms): 1,846 s on 16 vCPUs (AMD EPYC).", "rev-vdW-DF2 single point of a molecule in our DFT code, with a search for lower electronic states (5 atoms): 11 s on 8 vCPUs (AMD EPYC).", "RPBE single point of a molecule in our DFT code, with a search for lower electronic states (5 atoms): 7 s on 8 vCPUs (AMD EPYC).", "HSE06-D3(BJ) single point of a molecule in our DFT code, with a search for lower electronic states (5 atoms): 16 s on 8 vCPUs (AMD EPYC).", "rev-vdW-DF2 single point in our DFT code, with a search for lower electronic states (144 atoms): 136 s on 16 vCPUs (AMD EPYC).", "RPBE single point in our DFT code, with a search for lower electronic states (144 atoms): 181 s on 16 vCPUs (AMD EPYC).", "HSE06-D3(BJ) single point in our DFT code, with a search for lower electronic states (144 atoms): 35 s on one H200.", "rev-vdW-DF2 single points on 3 structures in our DFT code, with a search for lower electronic states (149 atoms): 695 s on 16 vCPUs (AMD EPYC).", "RPBE single points on 3 structures in our DFT code, with a search for lower electronic states (149 atoms): 472 s on 16 vCPUs (AMD EPYC).", "HSE06-D3(BJ) single points on 3 structures in our DFT code, with a search for lower electronic states (149 atoms): 105 s on one H200.", "r²SCAN+rVV10 force constants by finite differences in our DFT code, 4 runs (144 to 149 atoms): 1,045 to 2,144 s each on 16 vCPUs (AMD EPYC).", "r²SCAN+rVV10 force constants by finite differences in our DFT code (5 atoms): 58 s on 8 vCPUs (AMD EPYC)."]}